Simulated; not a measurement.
{"formula": "In4VCl6", "space_group": "P4/mnc", "property": "electric field gradients and quadrupole couplings", "method": {"name": "r²SCAN+U+rVV10 (U = 1 eV on V)", "program": "dft", "known_error": "In our tests on 74 crystals, none a known magnet or with a U, 83 quadrupole couplings lay typically 10% from the measured ones, but small ones can be far off, and in four salts with nearly degenerate d orbitals Fe's Mössbauer splittings were mostly 1.6 to 3 times too large."}, "notes": ["The gradients are for atoms at rest. Vzz is the tensor's principal value of largest size. A coupling is the size of eQVzz/h, for the isotope's tabulated quadrupole moment Q (Stone, IAEA, INDC(NDS)-0833, 2021). A site's number counts its element's sites in the structure's order.", "Spin–orbit coupling is left out, which can move the gradients at and beside In. In our tests it moved some heavy elements' by next to nothing, and Bi's in Bi₂Se₃ by over half.", "The gradients are those of the magnetic state, whose order, uneven filling of the orbitals or slight distortion can give a site a gradient or an asymmetry that the structure's symmetry forbids. Where it makes a site's atoms differ, the largest is given. An NQR line leaves out the hyperfine field of that order, which would split it.", "The remaining notes are on the crystal's structure and ground state.", "In our tests on five chlorides and bromides, the gap in r²SCAN with a U was up to 1.5 eV too narrow.", "r²SCAN+U+rVV10 can choose the wrong magnetic order, or give one to a crystal that really has none."], "caution": "Some of these results are doubtful; see the notes after them.", "structure": {"cell": {"a": 8.114, "c": 8.979}, "sites": [["In", "8g", 0.146, 0.646, 0.25], ["V", "2a", 0, 0, 0], ["Cl", "4e", 0, 0, 0.2775], ["Cl", "8h", 0.1453, 0.2747, 0]], "relaxed_in": "r²SCAN+U+rVV10 (U = 1 eV on V)", "starting_structure": "a calculated one from the Alexandria database"}, "values": {"sites": {"In": {"Vzz_1e21_V_per_m2": -3.46, "asymmetry": 0.97, "isotope": "115In", "quadrupole_coupling_size_MHz": 64.6, "highest_NQR_line_MHz": 9.89}, "V": {"Vzz_1e21_V_per_m2": -0.96, "asymmetry": 0.0, "isotope": "51V", "quadrupole_coupling_size_MHz": 1.21, "highest_NQR_line_MHz": 0.258}, "Cl1": {"Vzz_1e21_V_per_m2": 1.07, "asymmetry": 0.0, "Vzz_axis": "along c (towards a neighbouring V)", "isotope": "35Cl", "quadrupole_coupling_size_MHz": 2.11, "highest_NQR_line_MHz": 1.06}, "Cl2": {"Vzz_1e21_V_per_m2": 1.84, "asymmetry": 0.98, "isotope": "35Cl", "quadrupole_coupling_size_MHz": 3.63, "highest_NQR_line_MHz": 2.09}}}, "ground_state": {"method": "r²SCAN+U+rVV10", "program": "dft", "energy_above_hull_meV_per_atom": 13, "magnetic_order": "antiferromagnetic"}, "notes_on_the_results": {"notes": ["By Löwdin's projections, Cl1's p orbital along the axis of Vzz holds 1.83 electrons, and the two across it 1.81 each on average; Cl2's p orbital along the axis of Vzz holds 1.82 electrons, and the two across it 1.81 each on average. These counts move charge from anions to cations, so they compare only between sites with like neighbours, and to about 0.03 electron. In our tests an imbalance of under 0.2 electron followed the gradient poorly.", "Where the asymmetry is near 1, Vzz's sign and axis say little.", "The remaining notes are on the crystal's structure and ground state.", "The spins lie 7.3 Å or more apart and hardly couple, so they would be paramagnetic at all but the lowest temperatures."]}, "run_times": {"this_property": ["r²SCAN+U+rVV10 single point with electric field gradients (22 atoms, 5×5×5 k-mesh, spin-polarised): 43 s on 16 vCPUs (Intel Xeon).", "r²SCAN+U+rVV10 single point (22 atoms, 5×5×5 k-mesh, spin-polarised): 1.7 min on 16 vCPUs (Intel Xeon).", "Together these used 39 vCPU-minutes."]}}